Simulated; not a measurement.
{"formula": "Sc3Cu2", "space_group": "P4/mbm", "property": "relaxed structure and formation energy", "method": {"name": "r²SCAN", "program": "dft", "known_error": "On alloys and other crystals with few anions or none in our tests, it missed measured formation enthalpies by 0.05 eV per atom and volumes by 1.5% on average. Its competing phases and elements may have used any of our builds. Put on one zero, their energies agreed within 0.13 meV per atom in nine of ten, but about one magnetic run in fifty ended in another state."}, "notes": ["A learned potential took the relaxation's first steps, and DFT finished it. No distortion of lower symmetry was looked for, except any that an order of spins or orbitals brings, so the crystal may be unstable against one.", "The hull is built from a list of measured and predicted phases of these elements, in the same method. Most of those were relaxed by a learned potential and then loosely by DFT, which in a few left the potential's cell as it was.", "In our tests the cohesive energies of 22 transition metals missed by 0.4 eV per atom on average, and a compound carries its elements' errors in proportion.", "The states at the Fermi level are averaged over about 0.1 eV.", "A label such as Sc1 counts that element's sites, in the structure's order.", "The formation energy is relative to hcp Sc (ferromagnetic in r²SCAN, unlike the real metal; the moments lower that metal by about 40 meV per Sc atom) and fcc Cu."], "caution": "Some of these results are doubtful; see the notes after them.", "structure": {"cell": {"a": 7.414, "c": 3.445}, "sites": [["Sc", "2a", 0, 0, 0], ["Sc", "4h", 0.1636, 0.6636, 0.5], ["Cu", "4g", 0.3737, 0.8737, 0]], "relaxed_in": "r²SCAN", "before_relaxation": {"source": "a guess, made by putting other elements into a known structure and scaling its cell", "space_group": "P4/mbm", "cell": {"a": 7.51, "c": 3.641}, "sites": [["Sc", "2a", 0, 0, 0], ["Sc", "4h", 0.1623, 0.6623, 0.5], ["Cu", "4g", 0.366, 0.866, 0]]}}, "values": {"formation_energy_eV_per_atom": -0.163, "energy_above_hull_meV_per_atom": 68, "cohesive_energy_eV_per_atom": 4.14, "band_gap_eV": 0.0, "states_at_fermi_level_per_eV_per_atom": 0.98, "unenhanced_sommerfeld_coefficient_mJ_per_K2_per_mol_of_atoms": 2.32, "density_g_per_cm3": 4.59, "volume_Å3_per_atom": 18.94, "magnetic_order": "ferromagnetic", "kind_of_order_is_decided_in_this_method": true, "net_moment_μB_per_formula_unit": 1.42, "dimensions_of_bonding": 3, "is_polar": false, "nearest_neighbours_Å": {"Cu–Cu": 2.65, "Sc–Cu": 2.77}, "neighbours": {"Sc1": "4 Cu at 2.92 Å and 10 Sc (8 at 3.26 and 2 at 3.45 Å)", "Sc2": "6 Cu (4 at 2.77 and 2 at 2.80 Å) and 7 Sc (4 at 3.26, 1 at 3.43 and 2 at 3.45 Å)", "Cu": "1 Cu at 2.65 Å and 8 Sc (4 at 2.77, 2 at 2.80 and 2 at 2.92 Å)"}, "lowest_mixture_of_other_formulas": [{"formula": "Sc2Cu", "space_group": "Pnma", "share_of_atoms": 0.6, "formation_energy_eV_per_atom": -0.205, "structure_is_by_analogy": true}, {"formula": "ScCu", "space_group": "Pm-3m", "share_of_atoms": 0.4, "formation_energy_eV_per_atom": -0.27, "structure_is_from": "the Materials Project"}], "energy_above_that_mixture_meV_per_atom": 68}, "notes_on_the_results": {"notes": ["Another structure of this formula, one from Alexandria in space group P4/mmm, lies 35 meV per atom below the crystal. That structure has a formation energy of −0.198 eV per atom and 18.6 Å³ per atom, and is listed with 10 atoms in its primitive cell. On its own mesh of k-points, that structure's gap is zero in r²SCAN.", "DFT often gives a metal weak moments that the real one lacks, so this one's may not be real."]}, "run_times": {"relaxation_and_ground_state": ["The learned potential PET-MAD, first guess at the structure, which DFT may not use (10 atoms): 17 s on 4 vCPUs (Intel Xeon).", "r²SCAN single point, 6 runs (10 atoms): from 11 s (160 k-points, light settings) to 69 s (160 k-points, spin-polarised, light settings) on 4 vCPUs (Intel Xeon), summing to 4.9 min.", "r²SCAN single point, 5 runs (spin-polarised): from 11 s (10 atoms, 500 k-points) to 48 s (20 atoms, 250 k-points) on 16 vCPUs, summing to 2.6 min.", "r²SCAN relaxation (10 atoms, 192 k-points, spin-polarised, 4 steps): 23 s on 16 vCPUs (Intel Xeon).", "r²SCAN single point, 8 runs (spin-polarised, light settings): from 41 s to 5.0 min (both of those: 20 atoms, 96 k-points) on 16 vCPUs, summing to 15 min.", "r²SCAN single point with band energies (10 atoms, 500 k-points, bands at 138 k-points, spin-polarised): 17 s on 16 vCPUs (AMD EPYC).", "Together these used 5.1 vCPU-hours."]}}